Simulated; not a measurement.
{"formula": "AsOF", "space_group": "Cc", "property": "Seebeck coefficient against doping and temperature", "of": {"carriers": "holes"}, "method": {"name": "Boltzmann equation at a constant relaxation time, on r²SCAN's bands with spin–orbit coupling and without rVV10", "program": "The DFT code and BoltzTraP2 26.3.1", "known_error": "In our only tests with gaps over 1 eV in r²SCAN, on three oxides and TiCoSb, whose gaps reach 2.2 eV, it fell short of all 14 measured coefficients, typically by a third."}, "notes": ["BoltzTraP2 interpolated the bands from 617 k-points that symmetry leaves distinct, and misses further points near the edges by about 1 meV.", "Each mass is that of one parabolic band with as many holes and the same conductivity or Seebeck coefficient.", "While one sign of carrier conducts, the coefficient depends on how the relaxation time changes with energy, and not on its length. The second set of values has scattering in proportion to the density of states, which in doped crystals missed measurements by more, nearly always falling short, and sometimes had the wrong sign.", "Doping only moves the Fermi level in the static crystal's bands, which is crude at 10²¹ per cm³. Phonon drag and polarons are left out, and whether the crystal can be so doped or so heated isn't calculated.", "The remaining notes are on the crystal's structure and ground state.", "The gap in r²SCAN+rVV10 is typically 20 to 30% too narrow, by our tests."], "caution": "Some of these results are doubtful; see the notes after them.", "structure": {"cell": {"a": 4.548, "b": 9.196, "c": 4.556, "beta": 94}, "sites": [["As", "4a", 0, 0.1186, 0], ["O", "4a", 0.0351, 0.0651, 0.374], ["F", "4a", 0.1078, 0.3839, 0.4615]], "relaxed_in": "r²SCAN+rVV10", "starting_structure": "a calculated one from the Alexandria database"}, "values": {"net_doping_per_cm3": [1e+18, 1e+19, 1e+20, 1e+21], "seebeck_coefficient_microvolt_per_K": {"300 K": [665, 467, 270, 87], "600 K": [734, 535, 338, 147], "900 K": [775, 577, 379, 185]}, "seebeck_coefficient_with_scattering_by_density_of_states_microvolt_per_K": {"300 K": [638, 441, 247, 70], "600 K": [707, 508, 311, 119], "900 K": [748, 549, 351, 159]}, "seebeck_coefficient_by_axis_microvolt_per_K": {"best conducting": {"300 K": [670, 472, 275, 94], "600 K": [744, 546, 348, 159], "900 K": [788, 589, 391, 198]}, "second": {"300 K": [659, 460, 263, 74], "600 K": [714, 515, 317, 119], "900 K": [744, 546, 347, 148]}, "third": {"300 K": [618, 419, 224, 53], "600 K": [688, 490, 293, 108], "900 K": [736, 538, 341, 154]}}, "conductivity_over_relaxation_time_1e18_per_ohm_m_s": {"300 K": [0.014, 0.14, 1.4, 13], "600 K": [0.012, 0.12, 1.2, 11], "900 K": [0.011, 0.11, 1.1, 10]}, "conductivity_over_relaxation_time_by_axis_1e18_per_ohm_m_s": {"best conducting": {"300 K": [0.026, 0.26, 2.6, 25], "600 K": [0.025, 0.25, 2.5, 24], "900 K": [0.024, 0.24, 2.4, 23]}, "second": {"300 K": [0.014, 0.14, 1.4, 12], "600 K": [0.011, 0.11, 1.1, 9.6], "900 K": [0.0091, 0.091, 0.89, 7.7]}, "third": {"300 K": [0.0013, 0.013, 0.12, 0.68], "600 K": [0.00079, 0.0079, 0.076, 0.56], "900 K": [0.00058, 0.0058, 0.057, 0.47]}}, "fermi_level_below_the_valence_band_top_eV": {"300 K": [-0.14, -0.08, -0.02, 0.08], "600 K": [-0.33, -0.21, -0.09, 0.06], "900 K": [-0.54, -0.36, -0.18, 0.03]}, "conductivity_mass_in_electron_masses": {"300 K": [2.0, 2.1, 2.1, 2.3], "600 K": [2.3, 2.3, 2.3, 2.5], "900 K": [2.5, 2.5, 2.5, 2.7]}, "seebeck_mass_in_electron_masses": {"300 K": [3.8, 3.8, 3.7, 3.1], "600 K": [3.2, 3.2, 3.2, 3.0], "900 K": [2.9, 2.9, 2.9, 2.8]}, "highest_power_factor_over_relaxation_time_1e10_W_per_m_K2_s": {"300 K": 13, "600 K": 25, "900 K": 36}, "doping_at_that_power_factor_per_cm3": {"300 K": 3e+20, "600 K": 8e+20, "900 K": 1e+21}, "seebeck_coefficient_at_that_power_factor_microvolt_per_K": {"300 K": 167, "600 K": 168, "900 K": 185}, "gap_of_these_bands_eV": 4.61}, "ground_state": {"method": "r²SCAN+rVV10", "program": "dft", "energy_above_hull_meV_per_atom": 0, "magnetic_order": "none"}, "notes_on_the_results": {"notes": ["The bands have a gap of 4.61 eV, against a gap of 4.65 eV without spin–orbit coupling.", "Within 0.3 eV of their top, the valence bands have maxima at the zone-boundary point k = (0.5, 0.5, 0) (2 valleys). Here k is in the reciprocal axes of the conventional cell. Valleys with a barrier of under 15 meV between them count as one.", "The values without an axis are for grains of all orientations side by side. In so low a symmetry the axes are the conductivity's principal ones, which are found anew at each doping and temperature. It can conduct under 5% as well along the third as it does at best, so the coefficient there is of little use.", "The highest power factor is sought among the dopings of 10¹⁷ to 10²¹ per cm³ that give the coefficient the carriers' own sign, and leave the Fermi level within 0.5 eV of the gap. At 900 K it is still rising at one of those limits.", "The remaining notes are on the crystal's structure and ground state.", "Learned potentials relaxed some other structures of this formula and put them higher, and DFT didn't calculate them, so one may still be lower."]}, "run_times": {"this_property": ["r²SCAN single point, 2 runs (6 atoms): 6 s (90 k-points) and 16 s (384 k-points) on 4 vCPUs (AMD EPYC).", "r²SCAN single point with band energies, 3 runs (6 atoms, 90 k-points): from 7 s (bands at 57 k-points) to 14 s (bands at 190 k-points) on 4 vCPUs (AMD EPYC), summing to 29 s.", "r²SCAN+SOC single point with band energies, 3 runs (6 atoms, 90 k-points): from 11 s (bands at 231 k-points) to 29 s (bands at 294 k-points) on 16 vCPUs, summing to 52 s.", "BoltzTraP2, band interpolation and Boltzmann transport (6 atoms, 10 bands, 617 irreducible k-points): 10 s on 4 vCPUs (AMD EPYC).", "BoltzTraP2, band interpolation and search for valleys (6 atoms, 10 bands, 617 irreducible k-points): 7 s on 4 vCPUs (AMD EPYC).", "Together these used 18 vCPU-minutes."]}}